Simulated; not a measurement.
{"formula": "CoPdZn2", "space_group": "P4/mmm", "property": "magnetic ordering temperature, exchange couplings and magnons", "method": {"name": "r²SCAN linear response, with a classical Monte Carlo", "program": "The DFT code and UppASD 6.0.2"}, "notes": ["The spins are turned slightly, with all the electrons free to relax, and the energy is mapped on E = −Σ J e·e over pairs of unit vectors, so a positive J favours parallel spins.", "The model leaves out anisotropy, which can hold a collinear order against a small gain.", "The Curie–Weiss temperature is much rougher than an ordering temperature, and can have the wrong sign where couplings compete.", "A coupling's neighbours are the number of such pairs that an atom of its first site has, on average.", "The remaining notes are on the crystal's structure and ground state.", "r²SCAN puts the magnetic metals Cr, Fe and Co too low in energy beside many of their compounds, so one that has been made can seem unstable, most of all where that element is among its competing phases.", "r²SCAN can give a metal moments that are too large, or that the real one lacks, and can choose the wrong order."], "caution": "Some of these results are doubtful; see the notes after them.", "structure": {"cell": {"a": 3.878, "c": 3.514}, "sites": [["Co", "1a", 0, 0, 0], ["Pd", "1c", 0.5, 0.5, 0], ["Zn", "2e", 0, 0.5, 0.5]], "relaxed_in": "r²SCAN", "starting_structure": "a calculated one from the Alexandria database"}, "values": {"neel_temperature_K": null, "mean_field_temperature_K": null, "curie_weiss_temperature_K": 329, "model_keeps_the_order": false, "magnon_bandwidth_meV": null, "mean_spins_with_what_they_induce_μB": {"Co": 1.5}, "chief_couplings": [{"pair": "Co–Co", "distance_Å": 3.51, "neighbours": 2, "spins": "parallel", "J_meV": 24.4}, {"pair": "Co–Co", "distance_Å": 3.88, "neighbours": 4, "spins": "half opposed", "J_meV": 9.5}, {"pair": "Co–Co", "distance_Å": 5.23, "neighbours": 8, "spins": "half opposed", "J_meV": 0.7}, {"pair": "Co–Co", "distance_Å": 5.48, "neighbours": 4, "spins": "opposed", "J_meV": -3.3}, {"pair": "Co–Co", "distance_Å": 6.51, "neighbours": 8, "spins": "opposed", "J_meV": -1.7}, {"pair": "Co–Co", "distance_Å": 7.03, "neighbours": 2, "spins": "parallel", "J_meV": 1.6}]}, "ground_state": {"method": "r²SCAN", "program": "dft", "energy_above_hull_meV_per_atom": 88, "magnetic_order": "antiferromagnetic"}, "notes_on_the_results": {"notes": ["In this calculation it is a metal.", "All of one atom's couplings add up to: Co +80.3 meV. In such a sum each counts as positive where it favours this order. The model fades them out between 12 and 24 Å, and each sum is of the faded ones, though the chief couplings are given whole. In the model, parallel spins lie 3.0 meV per spin below this order, with the structure held.", "Cooled in UppASD, the model ends in another collinear order, 3.0 meV per spin below this order. That gain is 7.0% of the cooled state's energy. In that state the Co–Co pairs at 3.88 Å that are opposed in this order have a mean cosine of +1.00, and the Co–Co pairs at 6.51 Å that are opposed in this order have a mean cosine of +1.00.", "In a classical Monte Carlo (UppASD) the cooled state orders at 199 K, against 329 K in mean field. Since that state isn't the collinear order that was calculated, neither of its temperatures is given as a value. Couplings from small turns may not hold so far from the calculated order, so they suggest only that turning some spins would lower it.", "The response is on a k-mesh of 1,000 points, with a smearing of 0.1 eV.", "A metal's distant couplings converge slowly. In our test on 142 metals of up to 16 atoms, by the force theorem, a k-mesh 1.5 times as fine, with the couplings faded out by 36 Å, changed the mean-field temperature by a median 1%. It changed those stiffnesses and magnon speeds that we would give as values by a median 3%, and one in ten by over 14%, and it reversed the order's stability against small turns in 9 of the metals.", "The remaining notes are on the crystal's structure and ground state.", "The crystal's relaxation moved far from the starting structure."]}, "run_times": {"this_property": ["r²SCAN single point (8 atoms, 144 k-points, spin-polarised, light settings): 15 s on 4 vCPUs (Intel Xeon).", "r²SCAN single point with exchange couplings (8 atoms, 1,000 k-points, spin-polarised): 12 min on 4 vCPUs (Intel Xeon).", "UppASD, classical Heisenberg Monte Carlo temperature scan with the model's ground state (2 spins and 1,100 couplings per cell, supercells of some thousands of spins): 6.8 min on 4 vCPUs (Intel Xeon).", "Together these used 75 vCPU-minutes."]}}